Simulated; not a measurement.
{"formula": "Cu15Au4Ge", "space_group": "P4/mmm", "property": "Bader charges", "method": {"name": "r²SCAN, with Bader's analysis of the density", "program": "our DFT code", "known_error": "In our tests on over 100 crystals, our DFT code's and VASP's mean charges of an element differed by 0.01 e in the median, and by about 0.3 e at most, in perchlorates, where our DFT code's match a calculation with all the electrons."}, "notes": ["Sites are numbered by element in the order of the structure's list, and are given only where an element's atoms differ by 0.05 e or more.", "A Bader charge is not an oxidation state: in a salt it's usually smaller, and in an alloy it also counts how the atoms share the space.", "Our own script averages the atoms' charges, and gives any maximum of the density on a bond between two like atoms of a non-metal or metalloid to those atoms.", "Electrons between the atoms, as in an electride, count as an atom's unless the density has a maximum there.", "The values leave out spin–orbit coupling."], "values": {"mean_charges_e": {"Cu": 0.16, "Au": -0.59, "Ge": -0.08}, "charges_of_unlike_sites_e": {"Cu1": 0.02, "Cu2": 0.19, "Cu3": 0.2, "Cu4": 0.2, "Cu5": 0.11, "Cu6": 0.19}, "mean_basin_volumes_Å3": {"Cu": 11.4, "Au": 18.1, "Ge": 14.8}}, "structure": {"cell": {"a": 3.725, "c": 18.594}, "sites": [["Cu", "1a", 0, 0, 0], ["Cu", "2e", 0, 0.5, 0.5], ["Cu", "2g", 0, 0, 0.1956], ["Cu", "2g", 0, 0, 0.3989], ["Cu", "4i", 0, 0.5, 0.0953], ["Cu", "4i", 0, 0.5, 0.2983], ["Au", "2h", 0.5, 0.5, 0.1984], ["Au", "2h", 0.5, 0.5, 0.3993], ["Ge", "1c", 0.5, 0.5, 0]], "relaxed_in": "r²SCAN", "starting_structure": "a calculated one from the Alexandria database"}, "ground_state": {"method": "r²SCAN", "program": "our DFT code", "energy_above_hull_meV_per_atom": 10, "magnetic_order": "none"}, "run_times": {"this_property": ["Our DFT code, r²SCAN single point with Bader charges (20 atoms, 900 k-points): 83 s on 16 vCPUs (Intel Xeon)."]}}